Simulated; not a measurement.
{"formula": "Ba4Au3Ge20", "space_group": "Pm-3n", "property": "formation and cohesive energy", "units": {"formation energy": "eV per atom", "cohesive energy": "eV per atom"}, "notes": ["These energies are for 0 K, without zero-point motion, and without spin–orbit coupling unless their method names it.", "The starting structure is a calculated one from the Materials Project, with 54 atoms in the primitive cell.", "A method without structure_from relaxed the crystal itself. Its time sums all of its runs on this crystal, with any search of magnetic orders. A method with structure_from starts from that ground state, whose runs its time leaves out, and so does one with relaxed_again_from, which then relaxes the crystal by its own method. Runs on elements and free atoms, which many crystals share, are mostly left out too. Machines differ, so like runs' times can differ severalfold. K-points are counted before symmetry."], "calculated": {"the local density approximation": [{"method": "LDA", "program": "our DFT code", "notes": ["Its PAW files were made for PBE, and in tests two programs' LDA formation energies typically differed by 0.01 eV per atom, and by 0.02 in oxides."], "values": {"formation energy": -0.376}, "vCPU_hours": 1.0, "longest_run": "Our DFT code, LDA relaxation (54 atoms, 32 k-points, 5 steps): 58 s on 16 vCPUs (AMD EPYC)"}], "GGAs": [{"method": "AM05", "program": "VASP 6.6.1", "values": {"formation energy": -0.344}}, {"method": "BLYP", "program": "our DFT code", "values": {"formation energy": -0.305}, "vCPU_hours": 0.81, "longest_run": "Our DFT code, BLYP single point with band energies (54 atoms, 32 k-points, bands at 19 k-points): 47 s on 16 vCPUs (Intel Xeon)"}, {"method": "PBE", "program": "our DFT code", "values": {"formation energy": -0.333}, "vCPU_hours": 1.0, "longest_run": "Our DFT code, PBE single point with band energies (54 atoms, 54 k-points, bands at 19 k-points): 50 s on 16 vCPUs (Intel Xeon)"}, {"method": "PBEsol", "program": "our DFT code", "values": {"formation energy": -0.365}, "vCPU_hours": 0.96, "longest_run": "Our DFT code, PBEsol single point with band energies (54 atoms, 54 k-points, bands at 19 k-points): 44 s on 16 vCPUs (Intel Xeon)"}, {"method": "revPBE", "program": "our DFT code", "values": {"formation energy": -0.318}, "vCPU_hours": 1.2, "longest_run": "Our DFT code, revPBE relaxation (54 atoms, 32 k-points, 5 steps): 60 s on 16 vCPUs (AMD EPYC)"}, {"method": "RPBE", "program": "our DFT code", "values": {"formation energy": -0.312}, "vCPU_hours": 1.0, "longest_run": "Our DFT code, RPBE single point (54 atoms, 3×3×3 k-mesh, spin-polarised): 57 s on 16 vCPUs (Intel Xeon)"}], "GGAs with dispersion forces": [{"method": "BEEF-vdW", "program": "VASP 6.6.1", "values": {"formation energy": -0.305}}, {"method": "optB86b-vdW", "program": "VASP 6.6.1", "values": {"formation energy": -0.36}}, {"method": "optB88-vdW", "program": "VASP 6.6.1", "values": {"formation energy": -0.353}}, {"method": "PBE+D3", "program": "our DFT code", "values": {"formation energy": -0.351}, "vCPU_hours": 1.1, "longest_run": "Our DFT code, PBE+D3 single point (54 atoms, 5×5×5 k-mesh): 70 s on 16 vCPUs (Intel Xeon)"}, {"method": "rev-vdW-DF2", "program": "VASP 6.6.1", "values": {"formation energy": -0.353}}, {"method": "revPBE+D3", "program": "our DFT code", "values": {"formation energy": -0.34}, "vCPU_hours": 0.88, "longest_run": "Our DFT code, revPBE+D3 single point with band energies (54 atoms, 54 k-points, bands at 19 k-points): 51 s on 16 vCPUs (Intel Xeon)"}, {"method": "rVV10", "program": "VASP 6.6.1", "values": {"formation energy": -0.328}}, {"method": "vdW-DF-cx", "program": "VASP 6.6.1", "values": {"formation energy": -0.37}}, {"method": "vdW-DF2", "program": "VASP 6.6.1", "values": {"formation energy": -0.306}}, {"method": "vdW-DF3-opt2", "program": "VASP 6.6.1", "values": {"formation energy": -0.355}}], "meta-GGAs": [{"method": "LAK", "program": "VASP 6.6.1", "values": {"formation energy": -0.277}}, {"method": "MS2", "program": "VASP 6.6.1", "values": {"formation energy": -0.347}}, {"method": "revTPSS", "program": "VASP 6.6.1", "notes": ["In our tests this functional took one or more elements, which it isn't run on, to energies that seem too low by over 0.1 eV per atom. A compound could do the same."], "values": {"formation energy": -0.363}}, {"method": "r²SCAN", "program": "our DFT code", "values": {"formation energy": -0.365, "cohesive energy": 3.92}, "vCPU_hours": 1.1, "longest_run": "Our DFT code, r²SCAN single point with band energies (54 atoms, 54 k-points, bands at 19 k-points): 55 s on 16 vCPUs (AMD EPYC)"}, {"method": "r²SCAN", "program": "VASP 6.6.1", "values": {"formation energy": -0.369, "cohesive energy": 3.91}}, {"method": "r²SCAN+D3", "program": "our DFT code", "values": {"formation energy": -0.373}, "vCPU_hours": 1.1, "longest_run": "Our DFT code, r²SCAN+D3 single point with band energies (54 atoms, 54 k-points, bands at 19 k-points): 61 s on 16 vCPUs (Intel Xeon)"}, {"method": "r²SCAN+D4", "program": "our DFT code", "values": {"formation energy": -0.363}, "vCPU_hours": 1.1, "longest_run": "Our DFT code, r²SCAN+D4 relaxation (54 atoms, 32 k-points, 4 steps): 60 s on 16 vCPUs (AMD EPYC)"}, {"method": "r²SCAN+rVV10", "program": "our DFT code", "values": {"formation energy": -0.377, "cohesive energy": 4.14}, "vCPU_hours": 1.1, "longest_run": "Our DFT code, r²SCAN+rVV10 single point with band energies (54 atoms, 54 k-points, bands at 19 k-points): 46 s on 16 vCPUs (Intel Xeon)"}, {"method": "SCAN", "program": "VASP 6.6.1", "values": {"formation energy": -0.426}}, {"method": "r²SCAN+rVV10, corrected for spin–orbit coupling", "program": "our DFT code", "structure_from": "r²SCAN+rVV10", "spin_orbit_shift_from": {"formation energy": "r²SCAN+rVV10+SOC in our DFT code"}, "values": {"formation energy": -0.384}, "vCPU_hours": 0.73, "longest_run": "Our DFT code, r²SCAN+rVV10+SOC single point with density of states (54 atoms, 3×3×3 k-mesh, 6×6×6 k-mesh for the density of states): 2.7 min on 16 vCPUs (Intel Xeon)"}, {"method": "r²SCAN, corrected for spin–orbit coupling", "program": "our DFT code", "structure_from": "r²SCAN", "spin_orbit_shift_from": {"formation energy": "r²SCAN+SOC in our DFT code"}, "values": {"formation energy": -0.372}, "vCPU_hours": 0.9, "longest_run": "Our DFT code, r²SCAN+SOC single point with density of states (54 atoms, 3×3×3 k-mesh, 6×6×6 k-mesh for the density of states): 3.4 min on 16 vCPUs (Intel Xeon)"}], "hybrid functionals": [{"method": "B3LYP", "program": "our DFT code", "values": {"formation energy": -0.305}, "vCPU_hours": 7.3, "longest_run": "Our DFT code, B3LYP relaxation (54 atoms, 4 k-points, 4 steps): 13 min on 32 vCPUs (AMD EPYC)"}, {"method": "HSE06", "program": "our DFT code", "values": {"formation energy": -0.335}, "vCPU_hours": 3.9, "longest_run": "Our DFT code, HSE06 relaxation (54 atoms, 4 k-points, 3 steps): 4.9 min on 32 vCPUs (AMD EPYC)"}, {"method": "HSE06+D3", "program": "our DFT code", "values": {"formation energy": -0.373}, "vCPU_hours": 14, "longest_run": "Our DFT code, HSE06+D3 relaxation (54 atoms, 4 k-points, 4 steps): 24 min on 32 vCPUs (Intel Xeon)"}, {"method": "HSEsol", "program": "our DFT code", "values": {"formation energy": -0.357}, "vCPU_hours": 7.9, "longest_run": "Our DFT code, HSEsol relaxation (54 atoms, 4 k-points, 4 steps): 14 min on 32 vCPUs (Intel Xeon)"}, {"method": "PBE0", "program": "our DFT code", "values": {"formation energy": -0.334}, "vCPU_hours": 7.0, "longest_run": "Our DFT code, PBE0 relaxation (54 atoms, 4 k-points, 3 steps): 12 min on 32 vCPUs (Intel Xeon)"}, {"method": "r²SCAN0", "program": "our DFT code", "values": {"formation energy": -0.36}, "vCPU_hours": 7.0, "longest_run": "Our DFT code, r²SCAN0 relaxation (54 atoms, 4 k-points, 4 steps): 12 min on 32 vCPUs (AMD EPYC)"}, {"method": "r²SCANh", "program": "our DFT code", "values": {"formation energy": -0.364}, "vCPU_hours": 7.0, "longest_run": "Our DFT code, r²SCANh relaxation (54 atoms, 4 k-points, 3 steps): 12 min on 32 vCPUs (AMD EPYC)"}, {"method": "HSE06, corrected for spin–orbit coupling", "program": "our DFT code", "structure_from": "HSE06", "spin_orbit_shift_from": {"formation energy": "r²SCAN+SOC in our DFT code"}, "values": {"formation energy": -0.341}, "vCPU_hours": 0.8, "longest_run": "Our DFT code, r²SCAN+SOC single point with density of states (54 atoms, 3×3×3 k-mesh, 6×6×6 k-mesh for the density of states): 3.0 min on 16 vCPUs (Intel Xeon)"}]}, "without_a_value": [{"methods": ["OFR2 in VASP"], "why": "Our set-up doesn't run it."}]}